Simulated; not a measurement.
{"step": "SiHF3* → SiF3* + H*", "face": "tetragonal MoSi₂(110)", "about": "Part of a network of reactions for the thermal atomic layer deposition of MoSi2 on itself. The slab was cut from the crystal at rev-vdW-DF2's lattice (a = 3.215, c = 7.867 Å), and is 6.8 Å thick, with its lowest 50% of atoms held and Mo and Si outermost. In rev-vdW-DF2 its surface energy is 8% above that of the lowest face that was tried, (112), at chemical potentials midway between those of the film's equilibria with its two neighbouring solids. In rev-vdW-DF2's tests of this slab with Cl, CO and an adatom, a finer k-mesh than the energies' moved an energy of adsorption by up to 0.005 eV (0.2%), a wider cell (where the site was the same) by 0.007 eV (0.3%), and more held layers by 0.04 eV (2.1%), where the percentages are of those energies' mean size. The film is taken to be this form of the crystal, though it may grow in another, or be amorphous.", "method": "Plane-wave PAW DFT in our DFT code. rev-vdW-DF2 made the structures and vibrations, from starts that learned potentials proposed, and r²SCAN+rVV10, optB88-vdW and RPBE are single points on those structures. optB88-vdW is close kin to rev-vdW-DF2, so their agreement shows little, and RPBE has no dispersion, so it binds large fragments too weakly. A star marks what is adsorbed. Each fragment is alone in its cell on a clean face, where a film that grows is crowded and rough. Energies are electronic, with no zero-point energy unless they say so. The slab is Mo28Si56, with its lowest 42 atoms held, in a cell of 1.25 nm² by 25 Å, with a dipole correction. Its k-mesh is 2×2 shifted for structures and 3×3 for energies, which are extrapolated from a Gaussian smearing of 0.2 eV. Each energy had a search for lower electronic states. rev-vdW-DF2's also tested for a magnet, and the other methods have spin only where it found one. Wavenumbers are with the slab held still, so by the reduced mass the stretch of a bond to one of its atoms is too low, by up to about half where that atom is much the lighter. Reactants and products are each at their lowest found, and apart, from runs that aren't among those timed here. For a metal complex that any cycle doses, a whole silane, H2, O2, O3 and N2O, that is only among the forms in which it lands from the gas. Free molecules and solids were relaxed in rev-vdW-DF2 too, in cells and meshes of their own, and each method has one cutoff for them and the slab. Atoms count as bonded within 1.22 times the sum of their covalent radii plus 0.1 Å, and hollows of different stacking aren't told apart.", "search": "The learned potential PET-MAD began 18 scans and 40 guesses with the bonds half made, and refined the lowest, which it also tried at 24 other places. Another learned potential climbed from 32 copies of the lowest tops. DFT tried 3 of the lowest paths, and a lower one may exist. Moves between sites and conformers are taken to be faster than the step. One calculator jumped between all these structures, which is the likely cause of any warning on its trajectory's energy.", "known_errors": ["Against 15 barriers of small molecules on Ru, Rh, Ir and NiAl, derived from measurements (three are those of functionals that match molecular beams, one of them RPBE), the mean absolute error was 0.41 eV (46% of the mean size) in rev-vdW-DF2, 0.50 (55%) in r²SCAN+rVV10, 0.35 (39%) in optB88-vdW and 0.16 (18%) in RPBE. On average rev-vdW-DF2 put the 7 from the gas 0.56 eV (77%) too low, the 5 splittings on the surface 0.29 eV (31%) too low and the 3 recombinations 0.28 eV (22%) too high. In rev-vdW-DF2, 29 differences between them of over 0.2 eV (0.87 on average) were 58% off, and 86% had the right sign. So rev-vdW-DF2 missed our pass mark (0.2 eV and 25%, with differences under 50% off and 85% right in sign). RPBE met it. Trends between faces are barely tested. No measured case had a halogen, a precursor or a large ligand, or was on Mo or a silicide.", "A random 162 steps were searched again on PET-MAD alone, about three times as hard and from another seed. In rev-vdW-DF2 its top was over 0.1 eV lower (about 14% of a typical barrier) in 24, and that much higher in 11. Only 10 of the lower ones were converged saddles that lead to the products, and those were at most 0.5 eV lower.", "As a test of the program alone, VASP made r²SCAN+rVV10 single points on the same structures for 1099 steps of smaller fragments without spin. Its barriers differed from our DFT code's by a mean 0.004 eV (0.6% of their mean size), and by at most 0.03."], "outcome": "The top is a saddle that was converged on DFT's forces, with a negative curvature along its mode. DFT relaxations from its two sides gave the structures before and after it. Those could stop at 0.05 eV/Å, so either may be a shelf and no true minimum. It's the highest point of a path of several stages, not all of which DFT followed. The Si–H distance is already 2.02 Å in the minimum before this saddle, which is past what counts as a bond. ", "top_above_the_reactants_eV": {"r²SCAN+rVV10": 1.04, "optB88-vdW": 0.92, "RPBE": 1.06}, "top_above_the_free_molecule_eV": {"r²SCAN+rVV10": -0.16, "optB88-vdW": -0.14, "RPBE": 0.55, "signs": "differ, but only by RPBE's"}, "reaction_energy_eV": {"rev-vdW-DF2": -0.12, "r²SCAN+rVV10": -0.03, "optB88-vdW": -0.17, "RPBE": -0.11, "range": "0.14 eV, 130% of their mean size (0.14 eV without RPBE)", "signs": "too near zero to tell"}, "rates": {"about": "By transition-state theory, at kT/h over the highest in free energy of the top and the two sides, with no tunnelling, diffusion or count of equivalent paths. Where two fragments meet, a constant is per site, and is to be multiplied by both coverages. The adsorbate's atoms vibrate harmonically on a rigid slab, with imaginary modes and those under 50 cm⁻¹ raised to that, which understates the entropy of what is loosely bound.", "°C": [200, 300, 400], "forward": {"rev-vdW-DF2_zero_point_change_to_the_top_eV": -0.05, "rev-vdW-DF2_prefactor_over_the_top_at_300_°C_per_s": "3.8e+12", "log10_rate_constant_per_s": {"rev-vdW-DF2": [3.0, 4.7, 5.9], "r²SCAN+rVV10": [2.0, 3.9, 5.2], "optB88-vdW": [3.3, 4.9, 6.1], "RPBE": [1.8, 3.8, 5.1], "range": [1.5, 1.1, 1.0], "range_without_RPBE": [1.3, 1.0, 0.9]}}, "backward": {"rev-vdW-DF2_zero_point_change_to_the_top_eV": -0.01, "rev-vdW-DF2_prefactor_over_the_top_at_300_°C_per_s": "1.2e+12", "log10_rate_constant_per_s": {"rev-vdW-DF2": [0.8, 2.8, 4.2], "r²SCAN+rVV10": [0.8, 2.8, 4.1], "optB88-vdW": [0.5, 2.5, 4.0], "RPBE": [-0.3, 1.9, 3.4], "range": [1.1, 0.9, 0.8], "range_without_RPBE": [0.3, 0.3, 0.2]}}, "from_the_gas": {"about": "Of an ideal gas that is trapped at every collision, and then either leaves or takes this step, on 15 sites a nm².", "collisions_per_site_and_s_at_10_Pa": [8700.0, 7900.0, 7300.0], "log10_chance_per_collision": {"rev-vdW-DF2": [-1.7, -2.0, -2.1], "r²SCAN+rVV10": [-1.6, -1.8, -2.0], "optB88-vdW": [-1.8, -2.0, -2.1], "RPBE": [-9.1, -8.0, -7.3], "range": [7.5, 6.2, 5.3], "range_without_RPBE": [0.2, 0.2, 0.1]}}}, "in_rev-vdW-DF2": {"apart": {"SiHF3*": "Si to 1 Mo; H to 1 Mo", "SiF3*": "Si to 1 Mo", "H*": "H to 1 Mo"}, "along_the_path": {"before": {"eV_against_the_top_on_the_structures_mesh": -0.97, "parting_Si2–H3_Å": 2.02, "bonded": "Si to 1 Mo; H to 1 Mo"}, "top": {"eV_against_the_top_on_the_structures_mesh": 0.0, "parting_Si2–H3_Å": 2.87, "bonded": "Si to 1 Mo and 1 Si; H to 1 Mo; F to 1 Mo"}, "after": {"eV_against_the_top_on_the_structures_mesh": -0.34, "parting_Si2–H3_Å": 3.33, "bonded": "Si to 1 Si; H to 1 Mo; F to 1 Mo"}}, "at_the_top": {"bonds_to_the_slab_Å": {"Si2–Si(s)": [2.39], "Si2–Mo(s)": [3.14], "H3–Mo(s)": [1.76], "F5–Mo(s)": [2.46]}, "own_bonds_Å": {"F1–Si2": 1.6, "Si2–F4": 1.61, "Si2–F5": 1.69}, "bader_charge_e": -0.68, "bader_charges_e": {"F1": -0.86, "Si2": 2.19, "H3": -0.3, "F4": -0.85, "F5": -0.85}, "work_function_eV": {"clean": 4.45, "with_it": 5.09}, "d_band_centre_of_the_bonded_atoms_when_clean_eV": -0.11, "largest_move_of_a_slab_atom_Å": 0.11, "wavenumbers_cm-1": "72i 45 73 122 148 183 229 260 306 386 423 620 811 862 1681", "structure_Å": "F1 0.00 0.00 3.11; Si2 -1.22 -0.60 2.26; H3 1.27 -1.89 1.65; F4 -1.92 -1.63 3.27; F5 -2.20 0.77 2.28; Si(s) -1.87 -1.19 0.04; Mo(s) 0.74 -1.56 0.00; Mo(s) -2.67 1.39 -0.06"}}, "doubts": ["Some of these results are doubtful; see the notes after them."], "notes_on_the_results": {"doubts": ["On PET-MAD the molecule broke as it landed in 32 of 112 tries, so it probably also has a faster way to split than this one."]}, "run_times": ["a search for a fragment's poses with the learned potential PET-MAD (89 atoms): 694 s on 16 vCPUs (Intel Xeon).", "a search for a step's saddles with the learned potential PET-MAD (89 atoms): 2,058 s on 16 vCPUs (AMD EPYC).", "rev-vdW-DF2 search for a saddle and its ends in our DFT code, with the learned potential PET-MAD choosing the steps, 3 runs (89 atoms): 253 to 873 s each on 16 vCPUs (AMD EPYC, Intel Xeon).", "rev-vdW-DF2 relaxation of a slab in our DFT code (84 atoms): 23 s on 16 vCPUs (AMD EPYC).", "rev-vdW-DF2 single point on a slab in our DFT code, with a search for lower electronic states, 3 runs (84 to 89 atoms): 23 to 313 s each on 16 vCPUs (AMD EPYC).", "r²SCAN+rVV10 single point on a slab in our DFT code, with a search for lower electronic states, 2 runs (84 to 89 atoms): 89 to 188 s each on 16 vCPUs (AMD EPYC).", "optB88-vdW single point on a slab in our DFT code, with a search for lower electronic states, 2 runs (84 to 89 atoms): 34 to 45 s each on 16 vCPUs (AMD EPYC).", "RPBE single point on a slab in our DFT code, with a search for lower electronic states, 2 runs (84 to 89 atoms): 37 to 66 s each on 16 vCPUs (AMD EPYC, Intel Xeon).", "searches for saddles and their ends with a learned potential, and not DFT (89 atoms): 17 s on one shared H100.", "rev-vdW-DF2 force constants of an adsorbate by finite differences in our DFT code (89 atoms): 406 s on 16 vCPUs (Intel Xeon)."]}